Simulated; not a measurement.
{"formula": "YZnPO", "space_group": "R-3m", "property": "effective masses", "method": {"name": "r²SCAN without spin–orbit coupling or phonons, as the bare bands' conductivity masses, averaged over each edge's carriers at 300 K", "program": "The DFT code and BoltzTraP2 26.3.1", "known_error": "In our tests against HSE06 with spin–orbit coupling, r²SCAN's mean masses were 8% off for the electrons of 12 semiconductors and 13% off for the holes of nine, which were mostly too light."}, "notes": ["A carrier's mass is the harmonic mean over directions.", "The distance to the next band is the least at one k-point, among the states within 0.1 eV of the edge.", "Coordinates of k are in the reciprocal axes of the conventional cell.", "The remaining notes are on the crystal's structure and ground state.", "The gap in r²SCAN is typically 20 to 30% too narrow, by our tests."], "caution": "Some of these results are doubtful; see the notes after them.", "values": {"electron_mass_mₑ": 0.87, "electron_masses_by_direction_mₑ": {"in the ab plane": 0.75, "along c": 1.3}, "electron_density_of_states_mass_mₑ": 2.9, "effective_density_of_conduction_states_at_300_K_per_cm3": 1.2e+20, "conduction_bottom_at": "near k = (0.31, 0.3, 0.03)", "distance_to_the_next_conduction_band_eV": 0.37, "hole_mass_mₑ": 0.5, "hole_masses_by_direction_mₑ": {"in the ab plane": 0.34, "along c": 5.2}, "hole_density_of_states_mass_mₑ": 1.4, "effective_density_of_valence_states_at_300_K_per_cm3": 4e+19, "valence_top_at": "zone-boundary point k = (0, 0, 1.5)", "distance_to_the_next_valence_band_eV": 0.0}, "structure": {"cell": {"a": 3.875, "c": 30.296}, "sites": [["Y", "6c", 0, 0, 0.1203], ["Zn", "6c", 0, 0, 0.3037], ["P", "6c", 0, 0, 0.3877], ["O", "6c", 0, 0, 0.1945]], "relaxed_in": "r²SCAN", "starting_structure": "a calculated one from the Materials Project"}, "ground_state": {"method": "r²SCAN", "program": "dft", "energy_above_hull_meV_per_atom": 0, "magnetic_order": "none"}, "notes_on_the_results": {"notes": ["Two bands meet at the valence top.", "HSE06 puts the conduction bottom at Γ, so the electrons' masses may differ from these.", "The remaining notes are on the crystal's structure and ground state.", "Learned potentials relaxed some other structures of this formula and put them higher, and DFT didn't calculate them, so one may still be lower."]}, "run_times": {"this_property": ["r²SCAN single point with band energies, 3 runs (8 atoms, 100 k-points): from 3 s (bands at 2 k-points) to 11 s (bands at 203 k-points) on 4 vCPUs (AMD EPYC), summing to 19 s.", "r²SCAN single point with band energies, 4 runs (8 atoms, 100 k-points): from 5 s (bands at 250 k-points) to 7 s (bands at 248 k-points) on 16 vCPUs (AMD EPYC), summing to 22 s.", "BoltzTraP2, band interpolation and Boltzmann transport (8 atoms, 4 bands, 714 irreducible k-points): 55 s on 4 vCPUs (AMD EPYC).", "Together these used 11 vCPU-minutes."]}}